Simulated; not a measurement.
{"formula": "Cs2SnSe2S", "space_group": "C2/m", "property": "electric field gradients and quadrupole couplings", "method": {"name": "r²SCAN+rVV10", "program": "dft", "known_error": "In our tests on 74 crystals, 83 quadrupole couplings of various elements lay typically 10% from the measured ones, and within 25% four times in five, though small ones can be far off."}, "notes": ["The gradients are for atoms at rest. Vzz is the tensor's principal value of largest size. A coupling is the size of eQVzz/h, for the isotope's tabulated quadrupole moment Q (Stone, IAEA, INDC(NDS)-0833, 2021). A site's number counts its element's sites in the structure's order.", "Spin–orbit coupling is left out, which can move the gradients at and beside Sn. In our tests it moved some heavy elements' by next to nothing, and Bi's in Bi₂Se₃ by over half.", "The remaining notes are on the crystal's structure and ground state.", "The gap in r²SCAN+rVV10 is typically 20 to 30% too narrow, by our tests."], "caution": "Some of these results are doubtful; see the notes after them.", "values": {"sites": {"Cs1": {"Vzz_1e21_V_per_m2": 5.65, "asymmetry": 0.05, "isotope": "133Cs", "quadrupole_coupling_size_MHz": 0.469, "highest_NQR_line_MHz": 0.1}, "Cs2": {"Vzz_1e21_V_per_m2": 5.79, "asymmetry": 0.04, "isotope": "133Cs", "quadrupole_coupling_size_MHz": 0.48, "highest_NQR_line_MHz": 0.103}, "Sn": {"Vzz_1e21_V_per_m2": -12.9, "asymmetry": 0.9}, "Se1": {"Vzz_1e21_V_per_m2": 37.2, "asymmetry": 0.12}, "Se2": {"Vzz_1e21_V_per_m2": 39.2, "asymmetry": 0.07}, "S": {"Vzz_1e21_V_per_m2": -13.0, "asymmetry": 0.45, "Vzz_axis": "at 90° to its shortest bond (to Sn)", "isotope": "33S", "quadrupole_coupling_size_MHz": 21.8, "highest_NQR_line_MHz": 11.2}}}, "structure": {"cell": {"a": 14.582, "b": 7.392, "c": 10.486, "beta": 125.61}, "sites": [["Cs", "4i", 0.0825, 0, 0.3541], ["Cs", "4i", 0.2971, 0, 0.1773], ["Sn", "4i", 0.3818, 0, 0.8129], ["Se", "4i", 0.1953, 0, 0.7662], ["Se", "4i", 0.3925, 0, 0.5867], ["S", "4g", 0, 0.2542, 0]], "relaxed_in": "r²SCAN+rVV10", "starting_structure": "a calculated one from the Open Quantum Materials Database"}, "ground_state": {"method": "r²SCAN+rVV10", "program": "dft", "energy_above_hull_meV_per_atom": 0, "magnetic_order": "none"}, "notes_on_the_results": {"notes": ["By Löwdin's projections, S's p orbital along the axis of Vzz holds 1.79 electrons, and the two across it 1.44 each on average. These counts move charge from anions to cations, so they compare only between sites with like neighbours, and to about 0.03 electron. In our tests such counts followed large changes of a gradient, but not always those of about 10%.", "Where the asymmetry is near 1, Vzz's sign and axis say little.", "The remaining notes are on the crystal's structure and ground state.", "The crystal's relaxation began in space group P-1 with 12 atoms in the primitive cell, and ended within 0.03 Å of the higher symmetry of space group C2/m."]}, "run_times": {"this_property": ["r²SCAN+rVV10 single point with electric field gradients (12 atoms, 90 k-points): 21 s on 16 vCPUs (Intel Xeon).", "r²SCAN+rVV10 single point (12 atoms, 90 k-points): 31 s on 16 vCPUs (Intel Xeon).", "Together these used 14 vCPU-minutes."]}}